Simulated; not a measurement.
{"molecule": "Zr(OMe)4(NH3)", "what": "The cross section and rate for the ionisation of amminetetramethoxozirconium by electrons, with its polarisability, in the gas", "formula": "C4H15NO4Zr", "ligands": {"OMe": "methoxo", "NH3": "ammine"}, "about": "Each species is calculated as one molecule in vacuum, in its lowest form found. Molecules are chosen to fill series, and some have never been made.", "series": ["The ions of Zr(NH3)X4, in the gas", "The ions of Zr(OMe)4L (L neutral), in the gas"], "method": {"structure": "The lowest form found of the neutral, a singlet, from starts that the learned potential OrbMol-v2 proposed. It was relaxed in ωB97X-D3(BJ), in PySCF.", "cross_section": "The binary-encounter-Bethe (BEB) model of Kim and Rudd (Phys. Rev. A 50, 3954), a formula with no fitted constant, on the binding and kinetic energies of Hartree–Fock orbitals from PySCF 2.15.1. Those are in def2-TZVP. The level with the largest share (98%) of the orbital that ωB97X-D3(BJ)'s ion lacks is moved to ωB97M-V's vertical ionisation energy, as is any that lies above that, and the others keep Hartree–Fock's energies, which are often too deep. The rates depend strongly on those levels, so they're rougher than the peak. It's the total over all the ions that a collision gives, but leaves out excitation followed by autoionisation. Orbitals of like energies are listed together. Atoms beyond Ne have that basis uncontracted, and SBKJC core potentials, after Huo and Kim (Chem. Phys. Lett. 319, 576). Ionisation from those cores is left out.", "on_G₀W₀'s_levels": "The same sum, on ωB97X-D3(BJ)'s orbitals in that basis, with their binding energies from PySCF's G₀W₀ (density-fitted, by analytic continuation), and with no level moved. Each estimates a band of the photoelectron spectrum, without spin–orbit coupling, though beyond about 20 eV a real band often breaks up into satellites. Levels that DFT puts deeper than 40 eV only keep DFT's energies, and are marked so. A level's make-up is Löwdin's, in the free atoms' orbitals.", "dipole_and_polarisability": "ωB97M-V without its VV10 term, in PySCF, with all electrons in x2c-TZVPPall and diffuse functions. The polarisability is the electronic part alone, from the dipole in small static fields."}, "checks_against_measurements": ["On 1 measured peak cross section of a transition metal's compound, BEB on Hartree–Fock's levels is off by 0.30 Å² (2.0%), but that is too few to judge. BEB on G₀W₀'s levels is off by 9.7%.", "The rates, and the cross sections away from the peak, aren't checked.", "On 23 measured first photoelectron bands of transition metals' compounds (mostly closed shells), G₀W₀ is off by a mean of 0.25 eV (2.6%) and at most 0.7 eV, which passes the limit of 5% that was set beforehand. Their deeper levels aren't checked.", "On 16 measured polarisabilities (of hydrides, halides, three metallocenes and OsO4), ωB97M-V is off by a mean of 0.31 Å³ (3.6%), which passes the limit of 6% that was set beforehand, as do its trends. It had no case like this one, so this counts as unchecked."], "vertical_ionisation_energy_eV": {"ωB97M-V": 9.28, "PBE0-D3(BJ)": 8.66, "r²SCAN-D4": 8.22, "B2GP-PLYP-D3(BJ)": 9.11}, "Hartree–Fock_orbitals_[binding_eV,kinetic_eV,electrons]": [[11.0, 54.2, 6, "moved to the ionisation energy"], [11.6, 50.7, 6], [12.0, 46.8, 4], [13.7, 44.6, 2], [15.7, 47.1, 6], [16.0, 34.0, 6], [16.4, 36.7, 6], [16.5, 42.4, 2], [16.6, 34.0, 2], [16.6, 48.7, 2], [18.5, 36.0, 4], [24.0, 43.2, 8], [32.3, 49.7, 2], [34.5, 69.7, 6], [35.1, 70.0, 2], [41.7, 41.9, 6], [68.6, 27.8, 2], [306.3, 436.1, 8], [424.1, 601.8, 2], [558.0, 794.4, 8]], "BEB_cross_section_Å²": {"10 eV": 0.234, "12 eV": 1.02, "15 eV": 3.08, "20 eV": 7.8, "30 eV": 15.6, "50 eV": 22.7, "70 eV": 24.8, "100 eV": 24.8, "200 eV": 20.5, "500 eV": 12.4, "1000 eV": 7.61}, "its_peak": {"eV": 84, "Å²": 25.1}, "BEB_rate_coefficient_for_Maxwellian_electrons_m³_per_s": {"kT = 2 eV": {"value": 5.7e-16, "with_the_methods'_highest_and_lowest_ionisation_energies": [5.7e-16, 9.9e-16]}, "kT = 3 eV": {"value": 4.5e-15, "with_the_methods'_highest_and_lowest_ionisation_energies": [4.5e-15, 6.2e-15]}, "kT = 5 eV": {"value": 2.9e-14, "with_the_methods'_highest_and_lowest_ionisation_energies": [2.9e-14, 3.5e-14]}, "kT = 10 eV": {"value": 1.6e-13, "with_the_methods'_highest_and_lowest_ionisation_energies": [1.6e-13, 1.7e-13]}}, "on_G₀W₀'s_levels": {"G₀W₀_levels_[binding_eV,kinetic_eV,electrons,make-up]": [[9.5, 57.8, 6, "77% O 2p"], [10.0, 55.1, 2, "66% O 2p"], [10.3, 52.6, 4, "68% O 2p"], [10.6, 48.9, 4, "54% O 2p"], [12.3, 45.9, 2, "73% N 2p"], [14.3, 47.2, 6, "44% O 2p, 30% C 2p"], [14.7, 32.7, 6, "51% C 2p, 26% H 1s"], [14.8, 37.7, 4, "40% C 2p, 32% O 2p"], [15.0, 40.5, 2, "37% O 2p, 37% C 2p"], [15.0, 52.7, 2, "50% O 2p, 21% C 2p"], [15.2, 32.2, 4, "47% C 2p, 24% O 2p"], [17.5, 36.6, 4, "64% N 2p, 31% H 1s"], [21.3, 45.2, 8, "35% C 2s, 32% H 1s"], [28.4, 50.5, 2, "60% N 2s, 35% H 1s"], [29.1, 70.3, 6, "61% O 2s"], [29.6, 70.0, 2, "61% O 2s"], [36.6, 41.0, 6, "91% Zr 4p"], [60.2, 27.8, 2, "96% Zr 4s", "DFT's"], [280.3, 435.6, 8, "99% C 1s", "DFT's"], [392.7, 601.4, 2, "100% N 1s", "DFT's"], [521.8, 793.8, 8, "100% O 1s", "DFT's"]], "BEB_cross_section_Å²": {"10 eV": 0.136, "12 eV": 1.5, "15 eV": 4.02, "20 eV": 10.0, "30 eV": 18.7, "50 eV": 26.4, "70 eV": 28.4, "100 eV": 28.2, "200 eV": 23.0, "500 eV": 13.8, "1000 eV": 8.43}, "its_peak": {"eV": 80, "Å²": 28.6}, "BEB_rate_coefficient_for_Maxwellian_electrons_m³_per_s": {"kT = 2 eV": 7.4e-16, "kT = 3 eV": 5.8e-15, "kT = 5 eV": 3.7e-14, "kT = 10 eV": 1.9e-13}, "agreement": "Its first level, at 9.52 eV, is 3% above ωB97M-V's vertical ionisation energy. Its peak is 14% above that on Hartree–Fock's levels, and its rate at kT = 3 eV is 30% above theirs."}, "in_ωB97M-V": {"dipole_moment_D": 1.38, "mean_polarisability_Å³": 18.4}, "atoms_in_ωB97X-D3(BJ)_Å": "Zr 0.000 0.000 0.000; C 0.614 -1.512 -2.720; O 0.922 -0.760 -1.582; H 1.187 -2.458 -2.735; H 0.865 -0.954 -3.641; H -0.462 -1.769 -2.763; C -0.381 -1.699 2.646; O 0.316 -0.880 1.750; H -0.495 -1.201 3.627; H -1.393 -1.947 2.273; H 0.160 -2.649 2.812; C -3.095 -1.067 -0.599; O -1.800 -0.620 -0.346; H -3.133 -1.661 -1.530; H -3.792 -0.216 -0.708; H -3.460 -1.704 0.227; C -1.368 2.866 -0.146; O -0.319 1.954 0.012; H -1.493 3.485 0.762; H -1.171 3.549 -0.994; H -2.330 2.354 -0.341; N 2.272 0.760 0.450; H 2.580 0.377 1.337; H 2.297 1.773 0.494; H 2.890 0.440 -0.288", "run_times": ["ωB97X-D3(BJ) relaxations of a neutral species, with its vibrations, and its single points in four functionals and with spin–orbit coupling, and its ions at that structure, its Hartree–Fock orbitals and its dipole in small fields, in PySCF (25 atoms): 2,221 s on 16 vCPUs (Intel Xeon).", "ωB97X-D3(BJ) single points of a neutral and its cation, with the neutral's Hartree–Fock orbitals and G0W0 levels, in PySCF (25 atoms): 306 s on 16 vCPUs (AMD EPYC)."]}